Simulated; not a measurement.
{"formula": "CaZnO2", "space_group": "Pna2_1", "property": "infrared spectrum", "method": {"name": "r²SCAN, from the harmonic vibrations at Γ and the Born charges", "program": "dft", "known_error": "In our tests of r²SCAN on 200 measured infrared and Raman lines of 41 crystals, half of the frequencies were within 1.6% and nine in ten within 7%, soft ones worst, but no intensity was compared with a measurement."}, "notes": ["By symmetry, the optical modes are 12A2, seen in Raman spectra alone; and 11A1 + 11B1 + 11B2, seen in both Raman and infrared spectra.", "Only a few kinds of bond are examined in naming a mode's motion, so it may also stretch others.", "The lines are at their harmonic, transverse frequencies. Stability away from Γ wasn't calculated. Intensities are areas, averaged over directions and for a mole of the formula as it's written. A relative one has the largest as 100, and is null where symmetry forbids the line. Brackets give the direction of the field that is absorbed. Only the main shares of the kinetic energy are given.", "The remaining notes are on the crystal's structure and ground state.", "The gap in r²SCAN is typically 20 to 30% too narrow, by our tests."], "caution": "Some of these results are doubtful; see the notes after them.", "structure": {"cell": {"a": 6.136, "b": 7.158, "c": 5.151}, "sites": [["Ca", "4a", 0.1047, 0.1218, 0], ["Zn", "4a", 0.0729, 0.6293, 0.019], ["O", "4a", 0.047, 0.6073, 0.4016], ["O", "4a", 0.1031, 0.1405, 0.4508]], "relaxed_in": "r²SCAN", "starting_structure": "a calculated one from the Alexandria database"}, "values": {"infrared_active_lines": 33, "strongest_line_cm-1": 386, "its_intensity_km_per_mol": 493, "total_intensity_km_per_mol": 2175, "highest_polar_longitudinal_frequency_cm-1": 614, "lines": [{"frequency_cm-1": 80, "symmetry": "B1 (∥ a)", "relative_intensity": 0, "raman_active": true, "kinetic_energy": "Zn 49%, Ca 29%, O 22%"}, {"frequency_cm-1": 112, "symmetry": "A1 (∥ c)", "relative_intensity": 0, "raman_active": true, "kinetic_energy": "Zn 47%, Ca 34%, O 19%"}, {"frequency_cm-1": 113, "symmetry": "A2", "relative_intensity": null, "raman_active": true, "kinetic_energy": "Zn 58%, Ca 22%, O 19%"}, {"frequency_cm-1": 123, "symmetry": "A1 (∥ c)", "relative_intensity": 0, "raman_active": true, "kinetic_energy": "Zn 44%, Ca 36%, O 19%"}, {"frequency_cm-1": 130, "symmetry": "B2 (∥ b)", "relative_intensity": 0, "raman_active": true, "kinetic_energy": "Zn 61%, Ca 23%, O 16%"}, {"frequency_cm-1": 138, "symmetry": "A2", "relative_intensity": null, "raman_active": true, "kinetic_energy": "Zn 78%"}, {"frequency_cm-1": 143, "symmetry": "A2", "relative_intensity": null, "raman_active": true, "kinetic_energy": "Ca 84%"}, {"frequency_cm-1": 144, "symmetry": "B1 (∥ a)", "relative_intensity": 0, "raman_active": true, "kinetic_energy": "Zn 64%, Ca 23%"}, {"frequency_cm-1": 167, "symmetry": "A1 (∥ c)", "relative_intensity": 0, "raman_active": true, "kinetic_energy": "Zn 61%, Ca 23%, O 15%"}, {"frequency_cm-1": 180, "symmetry": "B2 (∥ b)", "relative_intensity": 0, "raman_active": true, "kinetic_energy": "Zn 86%"}, {"frequency_cm-1": 189, "symmetry": "A1 (∥ c)", "relative_intensity": 6, "raman_active": true, "kinetic_energy": "Ca 61%, Zn 35%"}, {"frequency_cm-1": 190, "symmetry": "A2", "relative_intensity": null, "raman_active": true, "kinetic_energy": "Zn 89%"}, {"frequency_cm-1": 190, "symmetry": "B1 (∥ a)", "relative_intensity": 2, "raman_active": true, "kinetic_energy": "Ca 44%, Zn 44%"}, {"frequency_cm-1": 214, "symmetry": "B2 (∥ b)", "relative_intensity": 0, "raman_active": true, "kinetic_energy": "Ca 95%"}, {"frequency_cm-1": 220, "symmetry": "B1 (∥ a)", "relative_intensity": 0, "raman_active": true, "kinetic_energy": "Ca 51%, Zn 32%, O 17%"}, {"frequency_cm-1": 236, "symmetry": "A2", "relative_intensity": null, "raman_active": true, "kinetic_energy": "Ca 49%, O 33%, Zn 19%"}, {"frequency_cm-1": 242, "symmetry": "B2 (∥ b)", "relative_intensity": 0, "raman_active": true, "kinetic_energy": "Zn 57%, Ca 34%"}, {"frequency_cm-1": 260, "symmetry": "A2", "relative_intensity": null, "raman_active": true, "kinetic_energy": "Ca 56%, Zn 23%, O 21%"}, {"frequency_cm-1": 260, "symmetry": "A1 (∥ c)", "relative_intensity": 15, "raman_active": true, "kinetic_energy": "Ca 50%, Zn 28%, O 21%"}, {"frequency_cm-1": 272, "symmetry": "B1 (∥ a)", "relative_intensity": 0, "raman_active": true, "kinetic_energy": "Ca 61%, Zn 35%"}, {"frequency_cm-1": 289, "symmetry": "A1 (∥ c)", "relative_intensity": 94, "raman_active": true, "kinetic_energy": "O 67%, Zn 17%, Ca 16%"}, {"frequency_cm-1": 290, "symmetry": "B2 (∥ b)", "relative_intensity": 1, "raman_active": true, "kinetic_energy": "Ca 59%, Zn 27%"}, {"frequency_cm-1": 300, "symmetry": "A2", "relative_intensity": null, "raman_active": true, "kinetic_energy": "O 70%, Ca 28%"}, {"frequency_cm-1": 314, "symmetry": "B2 (∥ b)", "relative_intensity": 2, "raman_active": true, "kinetic_energy": "O 87%"}, {"frequency_cm-1": 315, "symmetry": "B1 (∥ a)", "relative_intensity": 0, "raman_active": true, "kinetic_energy": "O 86%"}, {"frequency_cm-1": 372, "symmetry": "A1 (∥ c)", "relative_intensity": 15, "raman_active": true, "kinetic_energy": "O 76%, Ca 18%", "motion": "stretches Zn–O"}, {"frequency_cm-1": 374, "symmetry": "A2", "relative_intensity": null, "raman_active": true, "kinetic_energy": "O 78%", "motion": "stretches Zn–O"}, {"frequency_cm-1": 386, "symmetry": "B1 (∥ a)", "relative_intensity": 100, "raman_active": true, "kinetic_energy": "O 75%, Ca 20%", "motion": "stretches Zn–O"}, {"frequency_cm-1": 400, "symmetry": "B2 (∥ b)", "relative_intensity": 92, "raman_active": true, "kinetic_energy": "O 78%, Ca 16%", "motion": "stretches Zn–O"}, {"frequency_cm-1": 405, "symmetry": "A1 (∥ c)", "relative_intensity": 10, "raman_active": true, "kinetic_energy": "O 92%", "motion": "stretches Zn–O"}, {"frequency_cm-1": 415, "symmetry": "B1 (∥ a)", "relative_intensity": 41, "raman_active": true, "kinetic_energy": "O 69%, Ca 29%"}, {"frequency_cm-1": 418, "symmetry": "A2", "relative_intensity": null, "raman_active": true, "kinetic_energy": "O 85%"}, {"frequency_cm-1": 427, "symmetry": "B2 (∥ b)", "relative_intensity": 15, "raman_active": true, "kinetic_energy": "O 77%, Ca 18%", "motion": "stretches Zn–O"}, {"frequency_cm-1": 429, "symmetry": "A1 (∥ c)", "relative_intensity": 0, "raman_active": true, "kinetic_energy": "O 71%, Ca 29%"}, {"frequency_cm-1": 443, "symmetry": "A1 (∥ c)", "relative_intensity": 2, "raman_active": true, "kinetic_energy": "O 97%", "motion": "stretches Zn–O"}, {"frequency_cm-1": 445, "symmetry": "B2 (∥ b)", "relative_intensity": 9, "raman_active": true, "kinetic_energy": "O 91%", "motion": "stretches Zn–O"}, {"frequency_cm-1": 458, "symmetry": "A2", "relative_intensity": null, "raman_active": true, "kinetic_energy": "O 83%"}, {"frequency_cm-1": 458, "symmetry": "B1 (∥ a)", "relative_intensity": 7, "raman_active": true, "kinetic_energy": "O 89%", "motion": "stretches Zn–O"}, {"frequency_cm-1": 468, "symmetry": "B1 (∥ a)", "relative_intensity": 0, "raman_active": true, "kinetic_energy": "O 96%", "motion": "stretches Zn–O"}, {"frequency_cm-1": 477, "symmetry": "B2 (∥ b)", "relative_intensity": 16, "raman_active": true, "kinetic_energy": "O 96%"}, {"frequency_cm-1": 493, "symmetry": "A2", "relative_intensity": null, "raman_active": true, "kinetic_energy": "O 93%", "motion": "stretches Zn–O"}, {"frequency_cm-1": 520, "symmetry": "A1 (∥ c)", "relative_intensity": 3, "raman_active": true, "kinetic_energy": "O 93%", "motion": "stretches Zn–O"}, {"frequency_cm-1": 549, "symmetry": "A2", "relative_intensity": null, "raman_active": true, "kinetic_energy": "O 90%", "motion": "stretches Zn–O"}, {"frequency_cm-1": 553, "symmetry": "B2 (∥ b)", "relative_intensity": 9, "raman_active": true, "kinetic_energy": "O 98%", "motion": "stretches Zn–O"}, {"frequency_cm-1": 563, "symmetry": "B1 (∥ a)", "relative_intensity": 0, "raman_active": true, "kinetic_energy": "O 93%", "motion": "stretches Zn–O"}]}, "ground_state": {"method": "r²SCAN", "program": "dft", "energy_above_hull_meV_per_atom": 91, "magnetic_order": "none"}, "notes_on_the_results": {"notes": ["The second strongest line, at 289 cm⁻¹, is 94% as strong as the strongest, so a small error could make them change places.", "The Born charges, as means over directions and each element's atoms, are 2.25 for Ca, 1.97 for Zn and −2.11 for O.", "The remaining notes are on the crystal's structure and ground state.", "Another structure of this formula, one built by analogy with a form of SrZnO₂, in space group Pnma, lies 57 meV per atom below the crystal."]}, "run_times": {"this_property": ["r²SCAN DFPT Γ-point phonons, permittivity and Born charges with their ground state (16 atoms, 72 k-points, further k-points of its own for the field's response): 51 s on 16 vCPUs (AMD EPYC)."]}}